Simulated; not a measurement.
{"step": "Mo(N(CH3)2)* → Mo* + N(CH3)2*", "face": "β-Mo₂N(001)", "about": "Part of a network of reactions for the thermal atomic layer deposition of Mo2N on itself. The slab was cut from the crystal at rev-vdW-DF2's lattice (a = 4.244, c = 7.987 Å), and is 10.3 Å thick, with its lowest 67% of atoms held and Mo and N outermost. In rev-vdW-DF2 it had the lowest surface energy of 12 endings with the film's own formula, of 8 low-index faces that aren't polar, each in its smallest cell. In rev-vdW-DF2's tests of this slab with Cl, CO and an adatom, a finer k-mesh than the energies' moved an energy of adsorption by up to 0.03 eV (1.3%), a wider cell (where the site was the same) by 0.01 eV (0.4%), and more held layers by 0.01 eV (0.6%), where the percentages are of those energies' mean size. In rev-vdW-DF2 3.5% of the bulk crystal's phonon modes are imaginary, down to 125i cm⁻¹, so it may distort, though this slab didn't. By that functional's static energies this ending would take up more N wherever the film is stable, so a lone fragment here binds to a face that would probably be partly covered. Vibrations are taken on a rigid slab, so by the reduced mass the stretch of a bond to one of its N, other than H's, can be a quarter or more too low. The film is taken to be this form of the crystal, though it may grow in another, or be amorphous.", "method": "Plane-wave PAW DFT in our DFT code. rev-vdW-DF2 made the structures and vibrations, from starts that learned potentials proposed, and r²SCAN+rVV10, optB88-vdW and RPBE are single points on those structures. optB88-vdW is close kin to rev-vdW-DF2, so their agreement shows little, and RPBE has no dispersion, so it binds large fragments too weakly. A star marks what is adsorbed. Each fragment is alone in its cell on a clean face, where a film that grows is crowded and rough. Energies are electronic, with no zero-point energy unless they say so. The slab is Mo72N36, with its lowest 72 atoms held, in a cell of 1.08 nm² by 27.5 Å, with a dipole correction. Its k-mesh is 2×2 shifted for structures and 3×3 shifted for energies, which are extrapolated from a Gaussian smearing of 0.2 eV. Each energy had a search for lower electronic states. rev-vdW-DF2's also tested for a magnet, and the other methods have spin only where it found one. Wavenumbers are with the slab held still, so by the reduced mass the stretch of a bond to one of its atoms is too low, by up to about half where that atom is much the lighter. Reactants and products are each at their lowest found, and apart, from runs that aren't among those timed here. Atoms count as bonded within 1.22 times the sum of their covalent radii plus 0.1 Å, and hollows of different stacking aren't told apart.", "search": "The learned potential PET-MAD began 18 scans and 40 guesses with the bonds half made, and refined the lowest, which it also tried at 24 other places. Another learned potential climbed from 32 copies of the lowest tops. DFT tried 4 of the lowest paths, and a lower one may exist. Moves between sites and conformers are taken to be faster than the step. One calculator jumped between all these structures, which is the likely cause of any warning on its trajectory's energy.", "known_errors": ["Against 15 barriers of small molecules on Ru, Rh, Ir and NiAl, derived from measurements (three are those of functionals that match molecular beams, one of them RPBE), the mean absolute error was 0.41 eV (46% of the mean size) in rev-vdW-DF2, 0.50 (55%) in r²SCAN+rVV10, 0.35 (39%) in optB88-vdW and 0.16 (18%) in RPBE. On average rev-vdW-DF2 put the 7 from the gas 0.56 eV (77%) too low, the 5 splittings on the surface 0.29 eV (31%) too low and the 3 recombinations 0.28 eV (22%) too high. In rev-vdW-DF2, 29 differences between them of over 0.2 eV (0.87 on average) were 58% off, and 86% had the right sign. So rev-vdW-DF2 missed our pass mark (0.2 eV and 25%, with differences under 50% off and 85% right in sign). RPBE met it. Trends between faces are barely tested. No measured case had a halogen, a precursor or a large ligand, or was on Mo or a silicide.", "In all 26 whole reactions that were checked against tabulated enthalpies (of metal halides, carbonyls and RuO₄), all four methods put the way from the gaseous precursor to the film too far uphill, by a mean 1.6 to 1.9 eV a molecule (47% to 57% of the mean size). Their spread doesn't show this error, and how it's shared among the steps is unknown.", "A random 162 steps were searched again on PET-MAD alone, about three times as hard and from another seed. In rev-vdW-DF2 its top was over 0.1 eV lower (about 14% of a typical barrier) in 24, and that much higher in 11. Only 10 of the lower ones were converged saddles that lead to the products, and those were at most 0.5 eV lower.", "As a test of the program alone, VASP made r²SCAN+rVV10 single points on the same structures for 1099 steps of smaller fragments without spin. Its barriers differed from our DFT code's by a mean 0.004 eV (0.6% of their mean size), and by at most 0.03."], "outcome": "The top is a saddle that was converged on DFT's forces, with a negative curvature along its mode. DFT relaxations from its two sides gave the structures before and after it. Those could stop at 0.05 eV/Å, so either may be a shelf and no true minimum.", "top_above_the_reactants_eV": {"rev-vdW-DF2": 0.8, "r²SCAN+rVV10": 0.8, "optB88-vdW": 0.84, "RPBE": 0.93, "range": "0.13 eV, 15% of their mean size (0.04 eV without RPBE)"}, "reaction_energy_eV": {"rev-vdW-DF2": 0.54, "r²SCAN+rVV10": 0.64, "optB88-vdW": 0.55, "RPBE": 0.64, "range": "0.10 eV, 17% of their mean size (0.10 eV without RPBE)", "signs": "agree"}, "rates": {"about": "By transition-state theory, at kT/h over the highest in free energy of the top and the two sides, with no tunnelling, diffusion or count of equivalent paths. Where two fragments meet, a constant is per site, and is to be multiplied by both coverages. The adsorbate's atoms vibrate harmonically on a rigid slab, with imaginary modes and those under 50 cm⁻¹ raised to that, which understates the entropy of what is loosely bound.", "°C": [200, 300, 400], "forward": {"rev-vdW-DF2_zero_point_change_to_the_top_eV": -0.08, "rev-vdW-DF2_prefactor_over_the_top_at_300_°C_per_s": "5.4e+12", "log10_rate_constant_per_s": {"rev-vdW-DF2": [5.0, 6.4, 7.4], "r²SCAN+rVV10": [5.1, 6.4, 7.4], "optB88-vdW": [4.6, 6.0, 7.1], "RPBE": [3.7, 5.3, 6.4], "range": [1.4, 1.1, 1.0], "range_without_RPBE": [0.5, 0.4, 0.3]}}, "backward": {"rev-vdW-DF2_zero_point_change_to_the_top_eV": -0.06, "rev-vdW-DF2_prefactor_over_the_top_at_300_°C_per_s": "2.2e+12", "log10_rate_constant_per_s": {"rev-vdW-DF2": [10.1, 10.5, 10.8], "r²SCAN+rVV10": [11.3, 11.5, 11.6], "optB88-vdW": [9.8, 10.3, 10.6], "RPBE": [9.9, 10.4, 10.7], "range": [1.5, 1.2, 1.0], "range_without_RPBE": [1.5, 1.2, 1.0]}}}, "in_rev-vdW-DF2": {"apart": {"Mo(N(CH3)2)*": "Mo to 4 Mo; N to 1 Mo", "Mo*": "Mo to 5 Mo", "N(CH3)2*": "N to 2 Mo"}, "along_the_path": {"before": {"eV_against_the_top_on_the_structures_mesh": -0.73, "parting_Mo1–N6_Å": 2.1, "bonded": "Mo to 4 Mo; N to 1 Mo"}, "top": {"eV_against_the_top_on_the_structures_mesh": 0.0, "parting_Mo1–N6_Å": 2.93, "bonded": "Mo to 5 Mo; N to 1 Mo"}, "after": {"eV_against_the_top_on_the_structures_mesh": -0.24, "parting_Mo1–N6_Å": 3.54, "bonded": "Mo to 5 Mo; N to 2 Mo"}}, "at_the_top": {"bonds_to_the_slab_Å": {"Mo1–Mo(s)": [2.34, 2.53, 2.63, 2.78, 3.3], "N6–Mo(s)": [2.15]}, "own_bonds_Å": {"Mo1–C2": 2.68, "C2–H3": 1.16, "C2–N6": 1.44, "N6–C7": 1.46}, "bader_charge_e": -0.43, "bader_charges_e": {"Mo1": 0.1, "C2": 0.28, "N6": -1.06, "C7": 0.33}, "work_function_eV": {"clean": 4.15, "with_it": 3.68}, "d_band_centre_of_the_bonded_atoms_when_clean_eV": -0.33, "largest_move_of_a_slab_atom_Å": 0.24, "wavenumbers_cm-1": "72i 86 107 113 133 184 210 258 283 291 310 491 893 1004 1042 1078 1130 1169 1342 1361 1377 1402 1424 1453 2379 2799 2868 2891 2909 2942", "structure_Å": "Mo1 0.00 0.00 1.22; C2 2.08 -0.86 2.68; H3 1.03 -0.66 3.13; H4 2.69 -1.04 3.59; H5 2.44 0.08 2.21; N6 2.11 -1.96 1.75; C7 1.87 -3.21 2.47; H8 2.04 -4.08 1.81; H9 0.84 -3.27 2.87; H10 2.58 -3.32 3.32; Mo(s) -0.29 -0.15 -2.06; Mo(s) 1.21 1.37 -0.24; Mo(s) -1.75 -1.59 -0.24; Mo(s) 1.23 -1.70 -0.19; Mo(s) -1.75 1.32 -0.23"}}, "run_times": ["a search for a fragment's poses with the learned potential PET-MAD (118 atoms): 909 s on 16 vCPUs (Intel Xeon).", "a search for a step's saddles with the learned potential PET-MAD (118 atoms): 2,369 s on 16 vCPUs (Intel Xeon).", "rev-vdW-DF2 search for a saddle and its ends in our DFT code, with the learned potential PET-MAD choosing the steps, 2 runs (118 atoms): 842 to 2,679 s each on 16 vCPUs (AMD EPYC).", "rev-vdW-DF2 relaxation of a slab in our DFT code (108 atoms): 56 s on 16 vCPUs (AMD EPYC).", "rev-vdW-DF2 single point on a slab in our DFT code, with a search for lower electronic states, 3 runs (108 to 118 atoms): 31 to 1,487 s each on 16 vCPUs (AMD EPYC, Intel Xeon).", "r²SCAN+rVV10 single point on a slab in our DFT code, with a search for lower electronic states, 2 runs (108 to 118 atoms): 202 to 227 s each on 16 vCPUs (AMD EPYC).", "optB88-vdW single point on a slab in our DFT code, with a search for lower electronic states, 2 runs (108 to 118 atoms): 95 to 101 s each on 16 vCPUs (AMD EPYC, Intel Xeon).", "RPBE single point on a slab in our DFT code, with a search for lower electronic states, 2 runs (108 to 118 atoms): 122 to 221 s each on 16 vCPUs (Intel Xeon).", "searches for saddles and their ends with a learned potential, and not DFT (118 atoms): 34 s on one shared H100.", "rev-vdW-DF2 force constants of an adsorbate by finite differences in our DFT code, 2 runs (118 atoms): 829 to 999 s each on 16 vCPUs (AMD EPYC)."]}